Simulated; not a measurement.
{"material": "AlN with Ca on 8.33% of the cation sites and Hf on 8.33% of the cation sites, as a (0001) film at 0% biaxial strain", "wanted": "its permittivity, stiffness and piezoelectric constants", "series": ["AlN with 4 X on cation sites and 4 Hf on cation sites, in a cell of 48 formula units, as a film at 0% strain: the element X changes", "AlN with 4 Ca on cation sites and 4 X on cation sites, in a cell of 48 formula units, as a film at 0% strain: the element X changes", "AlN with n Ca on cation sites and n Hf on cation sites, in a cell of 48 formula units, as a film at 0% strain: the number n changes", "AlN with 4 Ca on cation sites and 4 Hf on cation sites, in a cell of 48 formula units, as a film: the strain changes"], "method": "Plane-wave PAW DFT in our DFT code, at 0 K, in a neutral periodic cell of 48 formula units, Al40Ca4Hf4N48, with a smooth cutoff centred at 570 eV (510 in HSE06). Structures were searched with the learned potential PET-MAD, and relaxed on the forces of r²SCAN+rVV10. The cations are in one fixed quasi-random arrangement. The film is a bulk cell with no surfaces, whose plane is held at this strain from the same composition's stress-free wurtzite phase (positive is tensile). Its height is free. Values in r²SCAN, PBEsol and LDA are each relaxed again in that functional, on its own lattice. Gaps are between the last filled and the first empty level on four k-points that include Γ, after a search for lower electronic states, and HSE06's are on the r²SCAN+rVV10 structures. Optical permittivities and Born charges are by perturbation theory, on k-points that our DFT code refines. The ions' harmonic response, the stiffness and the Berry phases are by finite differences on the k-point (¼, ¼, ¼).", "definitions": "Permittivities are relative and at fixed strain, stiffnesses are at fixed field, and piezoelectric constants are the proper ones. All are those of one domain, with no part from moving walls, hopping defects or a change of phase. Axis 3 is c, from a cation to the anion that it bonds along c, and the tensors are averaged about it. d33f = e33/C33 and e31f = e31 − e33·C13/C33 are a clamped film's, kt² = e33²/(e33² + ε₀·ε33·C33), and the sound speed is the longitudinal one at open circuit. Stiffnesses are the slopes of the stress in the strained state, and C13 is that of σ3. The effective polar frequency is that at which one vibration with all the Born charges' strength would give the ions' part of the permittivity. The shifts are means along axis 3, for a field or a strain along it, and linearity is tested only there. Coordinations are Hoppe's effective ones.", "known_errors": ["Mean errors of r²SCAN+rVV10 against measurements at room temperature, with marks that were set beforehand: undoped wurtzites' stiffness, 5% on 15 values (mark 10%); undoped wurtzites' piezoelectric constants, 17% on 6 values (mark 20%); undoped wurtzites' static permittivity, 8% on 5 values (mark 15%); AlScN's stiffness, 5% on 14 values (mark 10%) and 8% on 6 changes with doping (mark 50%); AlScN's piezoelectric constants e, 10% on 11 values (mark 20%) and 22% on 2 changes with doping (mark 50%); AlScN's piezoelectric constants d, 13% on 7 values (mark 30%); d33 in wurtzite alloys other than AlScN, 57% on 4 values (mark 30%), which misses; their gain in d33, 37% on 6 changes with doping (mark 50%); AlN alloys' coupling, 36% on 7 values (mark 30%) and 65% on 2 changes with doping (mark 50%), which misses; AlN alloys' sound speed, 6% on 5 values (mark 7%) and 20% on 3 changes with doping (mark 50%); AlN alloys' static permittivity, 19% on 8 values (mark 20%); wurtzites' optical permittivity, 12% on 11 values (mark 10%) and 37% on 5 changes with doping (mark 50%), which misses.", "For AlN and its alloys alone, the sizes were off by these amounts: static permittivity −35 to +15% (9 values); constants e −13 to +24% (14 values); constants d −22 to +28% (9 values); coupling −4 to +94% (7 values); stiffness −16 to +14% (19 values); optical permittivity −6 to −3% (3 values).", "Most alloys' measured values are films' or resonators', and laboratories differ by up to about half, so that error may not all be the method's. Strained films, GaN's piezoelectric constants and hosts other than AlN, GaN and ZnO weren't checked against measurements.", "Against denser k-meshes, in three alloys, the semilocal permittivities, stiffnesses and e33 moved by 0.2% at most, and the shears' e by under 2%.", "In 8 polar cells VASP, along our DFT code's patterns of shifts, differed on average by 12.6% in the ions' part of ε33, 1.2% in e33 and 0.3% in C33.", "In 12 nitride alloys, the standard deviation between two or three quasi-random arrangements was 0 to 8% in e33, 1 to 12% in d33f and 0 to 5% in ε33."], "phases": {"wurtzite": {"static_permittivity_33": {"r²SCAN+rVV10": 10.94, "r²SCAN": 10.98, "PBEsol": 11.74, "LDA": 11.46}, "static_permittivity_11": {"r²SCAN+rVV10": 8.72, "r²SCAN": 8.74, "PBEsol": 9.27, "LDA": 9.08}, "optical_permittivity_33": {"r²SCAN+rVV10": 4.83, "r²SCAN": 4.8, "PBEsol": 5.29, "LDA": 5.21}, "optical_permittivity_11": {"r²SCAN+rVV10": 4.6, "r²SCAN": 4.58, "PBEsol": 5.01, "LDA": 4.94}, "e33_C_per_m2": {"r²SCAN+rVV10": 1.73, "r²SCAN": 1.67, "PBEsol": 1.83, "LDA": 1.91}, "e31_C_per_m2": {"r²SCAN+rVV10": -0.65, "r²SCAN": -0.62, "PBEsol": -0.68, "LDA": -0.71}, "e15_C_per_m2": {"r²SCAN+rVV10": -0.35, "r²SCAN": -0.33, "PBEsol": -0.36, "LDA": -0.38}, "d33f_pm_per_V": {"r²SCAN+rVV10": 5.96, "r²SCAN": 5.77, "PBEsol": 6.89, "LDA": 6.92}, "e31f_C_per_m2": {"r²SCAN+rVV10": -1.35, "r²SCAN": -1.29, "PBEsol": -1.48, "LDA": -1.57}, "thickness_coupling_kt2_percent": {"r²SCAN+rVV10": 9.6, "r²SCAN": 9.0, "PBEsol": 10.8, "LDA": 11.5}, "C33_GPa": {"r²SCAN+rVV10": 290, "r²SCAN": 290, "PBEsol": 265, "LDA": 276}, "C11_GPa": {"r²SCAN+rVV10": 331, "r²SCAN": 330, "PBEsol": 309, "LDA": 324}, "C12_GPa": {"r²SCAN+rVV10": 140, "r²SCAN": 137, "PBEsol": 135, "LDA": 143}, "C13_GPa": {"r²SCAN+rVV10": 118, "r²SCAN": 115, "PBEsol": 116, "LDA": 124}, "C44_GPa": {"r²SCAN+rVV10": 101, "r²SCAN": 102, "PBEsol": 93, "LDA": 97}, "sound_speed_along_c_km_per_s": {"r²SCAN+rVV10": 8.9, "r²SCAN": 8.89, "PBEsol": 8.58, "LDA": 8.68}, "gap_eV": {"r²SCAN+rVV10": 2.89, "r²SCAN": 2.91, "PBEsol": 2.48, "LDA": 2.46, "HSE06": 3.7}, "lattice_constants_A": {"r²SCAN+rVV10": [3.203, 5.044], "r²SCAN": [3.207, 5.052], "PBEsol": [3.21, 5.044], "LDA": [3.185, 5.001]}, "what_explains_them_in_r²SCAN+rVV10": {"c_over_a": 1.575, "mean_u": 0.3866, "least_and_most_buckling_of_a_column_A": [0.25, 0.67], "volume_per_cation_site_A3": 22.4, "density_g_per_cm3": 4.055, "by_element": {"Al": {"coordination": 3.9, "bond_A": 1.901, "bader_charge_e": 2.49, "born_charge_11_33_e": [2.57, 2.72], "shift_against_N_pm_per_MV_per_cm": 0.25, "shift_against_N_pm_per_percent_of_strain": 0.89}, "Ca": {"coordination": 4.0, "bond_A": 2.249, "bader_charge_e": 1.43, "born_charge_11_33_e": [2.16, 2.32], "shift_against_N_pm_per_MV_per_cm": 0.32, "shift_against_N_pm_per_percent_of_strain": 2.49}, "Hf": {"coordination": 4.1, "bond_A": 2.051, "bader_charge_e": 2.33, "born_charge_11_33_e": [3.55, 4.07], "shift_against_N_pm_per_MV_per_cm": 0.36, "shift_against_N_pm_per_percent_of_strain": 1.81}, "N": {"coordination": 3.7, "bond_A": 1.917, "bader_charge_e": -2.39, "born_charge_11_33_e": [-2.62, -2.8]}}, "mean_stress_in_the_plane_GPa": 0.0, "effective_polar_frequency_11_33_per_cm": [618, 541], "ions'_part_of_the_permittivity_33": {"linear": 6.11, "between fields of ±1 MV/cm": 6.11}, "with_the_ions_clamped": {"e33_C_per_m2": -0.46, "C33_GPa": 420}, "ions'_part_of_e33_C_per_m2": {"linear": 2.19, "between strains of ±0.5%": 2.19}}}}, "changes": {"from": "AlN with Ca on 8.33% of the cation sites and Hf on 8.33% of the cation sites, stress-free", "the wurtzite phase's static permittivity along c": {"r²SCAN+rVV10": 0.0, "r²SCAN": 0.0, "PBEsol": 0.0, "LDA": 0.0, "methods_agree_on_the_sign": "too close to tell"}, "the wurtzite phase's e33, in C/m²": {"r²SCAN+rVV10": 0.0, "r²SCAN": 0.0, "PBEsol": 0.0, "LDA": 0.0, "methods_agree_on_the_sign": "too close to tell"}, "the wurtzite phase's d33 with its plane clamped, in pm/V": {"r²SCAN+rVV10": 0.0, "r²SCAN": 0.01, "PBEsol": 0.01, "LDA": 0.01, "methods_agree_on_the_sign": "too close to tell"}, "the wurtzite phase's thickness coupling kt², in %": {"r²SCAN+rVV10": 0.0, "r²SCAN": 0.0, "PBEsol": 0.0, "LDA": 0.0, "methods_agree_on_the_sign": "too close to tell"}, "the wurtzite phase's C33, in GPa": {"r²SCAN+rVV10": 0, "r²SCAN": 0, "PBEsol": 0, "LDA": 0, "methods_agree_on_the_sign": "too close to tell"}}, "r²SCAN+rVV10_structure_of_the_wurtzite_phase": {"cell_A": [[9.609, 0.0, 0.0], [0.0, 11.095, 0.0], [0.0, 0.0, 10.087]], "fractional_positions": {"Al": "0.0008 0.9992 0.9989; 0.1638 0.2466 0.9961; 0.0006 0.1620 0.2491; 0.1601 0.4062 0.2500; 0.9967 0.9986 0.5018; 0.1594 0.2509 0.5008; 0.9971 0.1655 0.7488; 0.1613 0.4087 0.7497; 0.0072 0.5028 0.9940; 0.1576 0.7555 0.0033; 0.0012 0.6719 0.2556; 0.1587 0.9247 0.2507; 0.9948 0.5013 0.5090; 0.1550 0.7574 0.5032; 0.9981 0.6686 0.7494; 0.1590 0.9192 0.7545; 0.3296 0.9974 0.9966; 0.5005 0.2533 0.0042; 0.3306 0.1730 0.2448; 0.5044 0.4033 0.2487; 0.5033 0.2455 0.4959; 0.3316 0.1573 0.7531; 0.3287 0.4911 0.0152; 0.4986 0.7513 0.9995; 0.5055 0.9285 0.2567; 0.5089 0.7557 0.5069; 0.4975 0.9157 0.7516; 0.8322 0.2519 0.9909; 0.6684 0.1596 0.2556; 0.6723 0.9968 0.5049; 0.8343 0.2462 0.5041; 0.6654 0.1655 0.7433; 0.8382 0.4185 0.7537; 0.6645 0.5006 0.9963; 0.8433 0.7510 0.9943; 0.8374 0.9237 0.2565; 0.6767 0.5009 0.5100; 0.8378 0.7527 0.5078; 0.6758 0.6720 0.7507; 0.8411 0.9150 0.7491", "Ca": "0.3322 0.0096 0.4949; 0.5041 0.4027 0.7507; 0.3298 0.6678 0.7590; 0.6676 0.0039 0.9861", "Hf": "0.3271 0.6721 0.2306; 0.3294 0.4912 0.4816; 0.8402 0.4130 0.2442; 0.6717 0.6743 0.2475", "N": "0.9973 0.0037 0.1886; 0.1590 0.2480 0.1848; 0.9975 0.1648 0.4396; 0.1391 0.4114 0.4347; 0.9984 0.0050 0.6900; 0.1629 0.2444 0.6924; 0.9970 0.1663 0.9390; 0.1678 0.4137 0.9428; 0.0139 0.5091 0.1856; 0.1498 0.7620 0.1917; 0.9958 0.6622 0.4428; 0.1408 0.9093 0.4314; 0.0015 0.4993 0.6973; 0.1414 0.7632 0.6863; 0.0044 0.6639 0.9399; 0.1634 0.9170 0.9475; 0.3319 0.0034 0.1983; 0.5061 0.2423 0.1929; 0.3287 0.2067 0.4251; 0.5242 0.4128 0.4412; 0.3264 0.9938 0.7162; 0.4946 0.2149 0.6746; 0.3338 0.1685 0.9464; 0.4951 0.4214 0.9747; 0.3312 0.4828 0.2146; 0.5030 0.7674 0.1889; 0.3329 0.6787 0.4435; 0.5238 0.9078 0.4384; 0.3097 0.4838 0.6725; 0.5244 0.7578 0.6883; 0.3273 0.6604 0.9967; 0.4754 0.9017 0.9362; 0.6724 0.9999 0.2097; 0.8333 0.2387 0.1855; 0.6722 0.1647 0.4438; 0.8352 0.4145 0.4467; 0.6728 0.9980 0.7006; 0.8344 0.2534 0.6915; 0.6632 0.2001 0.9253; 0.8380 0.4217 0.9505; 0.6609 0.4974 0.1893; 0.8472 0.7581 0.1883; 0.6732 0.6643 0.4478; 0.8354 0.9144 0.4465; 0.6918 0.5123 0.6929; 0.8373 0.7510 0.6936; 0.6688 0.6682 0.9504; 0.8601 0.9043 0.9323"}}, "run_times": ["one phase's search with PET-MAD, and its r²SCAN+rVV10 relaxations in our DFT code, 2 runs (96 atoms): 186 to 216 s each on 8 vCPUs (AMD EPYC).", "one phase's r²SCAN+rVV10 relaxations in our DFT code as a clamped film, with starts and steps from PET-MAD (96 atoms): 148 s on 8 vCPUs (Intel Xeon).", "r²SCAN+rVV10 relaxations and responses to fields and strains, for 1 phase, in our DFT code (96 atoms): 872 s on 16 vCPUs (AMD EPYC).", "the phases relaxed again in r²SCAN, in our DFT code, with steps from PET-MAD (96 atoms): 137 s on 8 vCPUs (Intel Xeon).", "r²SCAN relaxations and responses to fields and strains, for 1 phase, in our DFT code (96 atoms): 583 s on 16 vCPUs (Intel Xeon).", "the phases relaxed again in PBEsol, in our DFT code, with steps from PET-MAD (96 atoms): 111 s on 8 vCPUs (Intel Xeon).", "PBEsol relaxations and responses to fields and strains, for 1 phase, in our DFT code (96 atoms): 621 s on 16 vCPUs (Intel Xeon).", "the phases relaxed again in LDA, in our DFT code, with steps from PET-MAD (96 atoms): 57 s on 8 vCPUs (AMD EPYC).", "LDA relaxations and responses to fields and strains, for 1 phase, in our DFT code (96 atoms): 420 s on 16 vCPUs (Intel Xeon).", "HSE06 single points in our DFT code, with a search for lower electronic states (96 atoms): 179 s on 16 vCPUs (AMD EPYC)."]}